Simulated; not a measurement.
{"film": "amorphous In–Ga–Zn oxide (In:Ga:Zn = 3:1:1)", "defect": "one H in an oxygen vacancy", "method": "Plane-wave PAW DFT in VASP 6.6.1, with the potentials In_d, Ga_d_GW, Zn, O and H, at 450 eV, in a periodic amorphous cell of about 72 metal atoms, made self-consistent at the one k-point (¼, ¼, ¼). Each run begins with a rough one in PBEsol, which in a charged cell gives a BRMIX warning, as it starts from neutral atoms. Every run is a single point at a structure that r²SCAN relaxed in our DFT code, in a cell that a learned potential had quenched. A defect's structure is a minimum from a search about one site. It needn't be the lowest there, nor its charge the stable one. The cell has one defect for about 100 O, and a uniform background cancels any charge. Its O are matched to the perfect film's by the least movement, which also names any vacant site, and a distance from the defect is from the nearest of that site and its H. r²SCAN and LAK are meta-GGAs, and HSE06 is a screened hybrid. A shift is a core electron's binding energy, as XPS sees it, less its element's mean in the perfect cell. An initial-state shift has no hole, and is that of the depth of r²SCAN's 1s level, for the metals too. A shift with the hole comes from the cost in total energy of taking an electron from one atom's O 1s, In 3d, Ga 2p or Zn 2p shell and out of the cell, while the valence electrons relax, without spin, and the atoms and the other core electrons are held. That cost less the 1s level's depth is set against its mean over eight O, or two atoms of that metal, drawn at random from the perfect cell, and the difference is added to the initial-state shift. A defect's cell is aligned with the perfect one on the levels of the half of the atoms that lie furthest from the defect. The atoms described are any hydroxyl's O, the nearest metal to any H on metal and, where electrons are trapped, the nearby metal or pair of metals whose spheres gain most s electrons in r²SCAN. Beside an H, those must also match the metals that hold the electrons in our DFT code. If that leaves no O or no metal, the most changed one is added, which is that within 4 Å whose 1s level the defect moves most, up or down. In, Ga and Zn count as bonded to O within 2.65, 2.35 and 2.5 Å, and to H within 2.45, 2.2 and 2.25, and H to O within 1.3.", "film's_making": "The film is modelled by 8 cubic, periodic and stoichiometric cells of 168 atoms, with no surface and no hydrogen of their own. A learned potential cooled each from a melt, at 10 K/ps from 1,900 to 700 K, at no pressure. r²SCAN relaxed the cells to zero pressure, though a cube keeps a shear stress of about 1 GPa, and aged them: it put a vacancy (neutral, and +2) or a proton at each O, or a hydride beside each metal atom, relaxed, undid that and relaxed again, and kept any form that was over 0.04 eV lower with no O–O or metal–metal bond. A wider search can still find lower ones. A sputtered or ALD film isn't made so, and its structure may differ.", "known_errors": "An initial-state shift can have the wrong sign beside a defect: in our first 450 or so defects, r²SCAN's hole added 0.4 to 1.0 eV at a hydroxyl, and took 0.3 to 1.0 eV from a metal with trapped electrons, 0.2 ± 0.1 from a hydride's metal and 0.1 ± 0.2 from an O beside a vacancy. Beside a charged defect that was alone, with no free carriers, the shifts would be roughly 0.2 eV higher for each positive charge and lower for each negative one, which can be 100% of them, and that isn't added. The few drawn atoms leave the zero of the shifts with a hole unsure by about 0.04 eV, or 8% of a shift of 0.5 eV. In five defects' cells, a cutoff of 600 eV or four k-points moved r²SCAN's shifts by at most 0.01 eV, or 2% of their mean size. Between gases, such shifts were within about 5% of those of PySCF with all electrons, though each metal had only two or three gases. No larger cell was tried, and no second code has repeated a film.", "lab_check": "Against hydroxyls' measured O 1s shifts in eight crystalline hydroxides and oxyhydroxides, r²SCAN's were 14% (0.16 eV) off on average, mostly too small, which passes our bar of 25%. LAK's and HSE06's were 12% off. In amorphous InGaZnO₄, ZnGa₂O₄ and ZnAl₂O₄, seven separations of O 1s from a metal's line, less the same in that metal's own oxide, were 92% (0.23 eV) off in r²SCAN, which misses that bar, though the sources themselves scatter by 0.1 to 0.3 eV. The shifts of metal–metal bonds in GaSe and InSe had the right sign and were 33% too small, but are too few for a test. No shift at a vacancy or a hydride was checked.", "series": "XPS shifts: single H atoms in oxygen vacancies in amorphous In–Ga–Zn oxide (In:Ga:Zn = 3:1:1)", "cell": {"name": "cell 1, site 95", "atoms_with_no_defect": "In42 Ga14 Zn14 O98", "side_Å": 13.01, "film's_density_g/cm³": 6.27}, "charge": "−1", "hydrogen_is": "H on metal", "metals_about_the_vacant_site_in_the_perfect_film": "In2Zn", "atoms_within_4_Å_of_the_defect_or_described_below,_by_their_numbers_in_this_cell,_xyz_in_Å": "the vacant site: 1.52 -0.02 3.23; H 167: 0.00 0.00 0.00; In 11: 2.29 -1.37 3.12; Zn 69: 0.23 0.65 -1.62; In 3: -0.49 -1.84 -0.15; O 108: 2.06 -0.13 1.40; In 18: 0.16 0.95 1.76; In 26: 0.15 -0.64 4.70; Zn 61: 2.97 1.48 4.72; O 132: -0.95 -0.76 -2.27; O 89: -1.53 1.95 0.89; O 113: 1.72 0.50 5.90; O 124: -1.19 -0.48 2.94; O 143: -2.50 -1.19 0.33; O 80: 1.53 -2.40 0.05; O 114: 1.86 -0.37 -2.14; O 76: 3.91 1.73 3.10; Zn 64: -2.90 0.68 0.22; O 142: 0.18 2.54 -1.56; O 82: -0.27 2.38 3.28; Zn 58: 3.48 1.27 1.14; In 13: 3.01 -1.04 -0.48; O 91: 4.36 -1.60 3.28; O 127: 1.75 2.51 1.16; O 97: 1.96 -3.46 3.23; Ga 42: -1.52 3.03 -0.86; O 160: 2.78 -2.17 5.86; In 9: 1.44 3.60 2.90; Zn 59: 5.16 0.30 3.59; O 164: -1.05 -3.14 1.61; Zn 60: 0.73 -1.51 -3.28; O 151: 1.87 3.26 4.88; O 144: -2.85 1.91 -1.42; O 75: -0.10 -2.64 5.43; O 121: -1.42 0.36 5.64; Zn 67: 2.06 3.24 -0.68; O 115: -0.83 -3.71 -0.93; O 92: 3.33 1.74 -1.17", "about_this_form": ["A wider search in r²SCAN has since found a lower form at this site and charge.", "In r²SCAN this form's highest filled level lies over the conduction edge or within 0.3 eV of it, so in a larger cell the band may take its electrons.", "Its H is bonded as at charge +1, and metals nearby trap the two further electrons. Except in Ga-rich films with no In, such forms nearly always lie over their site's form at +1 in HSE06, even with the Fermi level at the conduction edge."], "atoms": [{"line": "O 1s of atom 80", "is": "the most changed O within 4 Å", "neighbours_(and_how_many_O_each_metal_has)": "In at 2.04 Å (5 O), In at 2.08 Å (5 O), In at 2.11 Å (5 O)", "from_the_defect_Å": 2.85, "in_the_perfect_film": "In at 2.05 Å (5 O), In at 2.25 Å (5 O), In at 2.27 Å (5 O), In at 2.32 Å (6 O)", "moved_from_there_Å": 0.41, "initial-state_shift_in_r²SCAN_eV": -0.15, "of_which_the_change_from_the_perfect_film_eV": -0.35, "shift_with_the_hole_eV": {"r²SCAN": -0.23, "LAK": -0.24, "HSE06": -0.22}}, {"line": "Zn 2p of atom 69", "is": "the nearest metal to an H on metal", "neighbours": "O at 1.89, 1.95 and 1.99 Å; H at 1.76 Å; nearest metal Zn at 2.77 Å", "from_the_defect_Å": 1.76, "in_the_perfect_film": "O at 1.91, 1.91, 2.01 and 2.03 Å; nearest metal Zn at 2.80 Å", "moved_from_there_Å": 0.21, "initial-state_shift_in_r²SCAN_eV": 1.11, "of_which_the_change_from_the_perfect_film_eV": 0.94, "shift_with_the_hole_eV": {"r²SCAN": 0.86, "LAK": 0.86, "HSE06": 0.9}}, {"line": "In 3d of atom 11", "is": "a metal with a share of the trapped electrons", "neighbours": "O at 2.08, 2.11 and 2.14 Å; nearest metal In at 2.76 Å", "from_the_defect_Å": 1.56, "in_the_perfect_film": "O at 2.11, 2.12, 2.12, 2.17 and 2.27 Å; nearest metal Zn at 3.25 Å", "moved_from_there_Å": 0.92, "s_electrons_gained_in_r²SCAN": 0.16, "initial-state_shift_in_r²SCAN_eV": 0.09, "of_which_the_change_from_the_perfect_film_eV": 0.13, "shift_with_the_hole_eV": {"r²SCAN": -0.6, "LAK": -0.66, "HSE06": -0.65}}, {"line": "In 3d of atom 26", "is": "a metal with a share of the trapped electrons", "neighbours": "O at 2.08, 2.14, 2.23 and 2.28 Å; nearest metal In at 2.76 Å", "from_the_defect_Å": 2.11, "in_the_perfect_film": "O at 2.09, 2.11, 2.15, 2.18 and 2.21 Å; nearest metal Ga at 3.20 Å", "moved_from_there_Å": 0.07, "s_electrons_gained_in_r²SCAN": 0.12, "initial-state_shift_in_r²SCAN_eV": 0.22, "of_which_the_change_from_the_perfect_film_eV": 0.11, "shift_with_the_hole_eV": {"r²SCAN": -0.4, "LAK": -0.43, "HSE06": -0.44}}], "other_atoms_within_4_Å": {"columns": "the atom (and its neighbours), its distance from the defect in Å, its initial-state shift in r²SCAN, and the change in that from the perfect film, in eV", "rows": ["In 3 (5 O and 1 H, was 6 O) 1.91 0.24 0.31", "O 108 (In3Zn, was In2Zn) 1.91 -0.27 0.07", "In 18 (5 O and 1 H, was 6 O) 2.01 0.29 0.83", "Zn 61 (4 O, was 5 O) 2.57 0.60 0.46", "O 132 (InGaZn2) 2.57 0.18 0.17", "O 89 (In2GaZn) 2.64 -0.28 0.13", "O 113 (In2GaZn) 2.73 0.39 0.21", "O 124 (In3Ga) 2.77 -0.16 -0.01", "O 143 (In2GaZn) 2.79 -0.07 0.05", "O 114 (In2Zn2) 2.86 0.63 0.10", "O 76 (InZn3) 2.96 0.28 0.33", "Zn 64 (4 O) 2.98 -0.12 0.05", "O 142 (InGaZn2) 2.99 0.96 0.14", "O 82 (In3) 3.00 -0.44 0.08", "Zn 58 (6 O, was 5 O) 3.15 -0.23 -0.02", "In 13 (5 O) 3.22 0.31 -0.15", "O 91 (In2Zn2, was In2Zn) 3.25 -0.20 0.22", "O 127 (In2Zn2) 3.27 -0.23 -0.09", "O 97 (In2Zn) 3.47 -0.27 0.17", "Ga 42 (5 O) 3.49 0.06 0.04", "O 160 (In2Ga) 3.62 -0.26 0.16", "In 9 (5 O) 3.64 -0.20 -0.02", "Zn 59 (4 O) 3.67 -0.13 0.05", "O 164 (InGa2Zn) 3.68 0.16 0.02", "Zn 60 (5 O, was 4 O) 3.68 -0.02 0.13", "O 151 (In3Zn) 3.69 -0.28 0.14", "O 144 (InGaZn) 3.72 -0.49 0.01", "O 75 (In3Ga) 3.78 -0.01 -0.16", "O 121 (In2Ga) 3.82 0.26 0.22", "Zn 67 (5 O) 3.90 -0.12 0.02", "O 115 (InGa2) 3.92 -0.41 -0.14", "O 92 (InZn3) 3.93 -0.19 -0.04"]}, "initial-state_shifts_in_r²SCAN_of_the_cell's_97_O": {"mean_change_from_the_perfect_film_of_the_22_within_4_Å_eV": 0.07, "greatest_eV": {"here": 0.96, "at_the_same_sites_in_the_perfect_film": 0.86}, "number_over_+0.8_eV": {"here": 2, "at_the_same_sites_in_the_perfect_film": 3}}, "rough_addition_to_the_shifts_beside_the_defect_if_it_were_alone,_with_no_background_or_free_carriers,_as_a_point_charge_in_the_film's_calculated_static_permittivity_eV": -0.19, "mean_seconds_for_one_hole_on_16_vCPUs,_with_the_last_two_starting_from_r²SCAN's_orbitals": {"the start in PBEsol": 278, "r²SCAN": 486, "LAK": 588, "HSE06": 2781}, "run_times": ["r²SCAN ground state, with core levels and field gradients, in VASP, 2 runs (168 atoms): 529 to 928 s each on 16 vCPUs (AMD EPYC, Intel Xeon).", "single points with a core hole in r²SCAN, then LAK, then HSE06, in VASP, 4 runs (168 atoms): 3,467 to 4,690 s each on 16 vCPUs (AMD EPYC, Intel Xeon).", "LAK ground state, with core levels and field gradients, in VASP (168 atoms): 860 s on 16 vCPUs (AMD EPYC).", "HSE06 ground state, with core levels and field gradients, in VASP (168 atoms): 2,551 s on 16 vCPUs (AMD EPYC)."]}